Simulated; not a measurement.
{"property": "capture of carriers at a defect's level", "host": "wurtzite GaN", "formula": "GaN", "space_group": "P6_3mc", "defect": "As on a site of N next to an interstitial H", "symbol": "As_N–H_i", "level": "(0/-1)", "method": "Every value is calculated by DFT, and not measured, in our plane-wave PAW DFT code. Each is under its method's name: the screened hybrid HSE06; DD-r²SCAN, which is r²SCAN with a share of 1/ε∞ = 0.184 of unscreened exact exchange; the middle-range hybrid HISS; or plain r²SCAN, whose gap is too narrow. The cell has 156 sites, on r²SCAN's lattice, with one mean-value k-point and smooth cutoffs centred on 480 eV (HSE06 and HISS) and 510 eV (DD-r²SCAN and r²SCAN). Each charge's start came from a search of many sites, shapes and spins in r²SCAN and HSE06, on an earlier build. HSE06 relaxed those starts. To find two states that a downhill path joins, one charge's structure is then given the other charge and relaxed. Each method relaxed both states at those spins, and followed each along the line through the minima, with closed shells kept unpolarised. Lower electronic states were searched for at both minima's structures, and not at the other points. The points take a looser SCF tolerance than the default, which moved a test's energy by under 0.2 meV. Where the carrier leaves its orbital on the defect, the difference of the two curves is extended as a straight line. Levels have Kumagai and Oba's correction (Phys. Rev. B 89, 195205), and count from that method's own band edges. The ions beyond the cell are added, as a second vibration that a point charge displaces, to the relaxation energies, Huang–Rhys factors, light, barriers and cross-sections. Cross-sections follow Alkauskas, Yan and Van de Walle (Phys. Rev. B 90, 075202), on each method's anharmonic curves. All take HSE06's electron–phonon coupling with the bands within 26 meV of the edge, uncorrected for the cell's charge, and a point charge's Sommerfeld factor at HSE06's harmonic mean mass. That analysis is by our own code. There is no spin–orbit coupling, dispersion term, vibrational entropy or narrowing of the gap by vibrations.", "lab_check": {"result": "This kind missed most of the marks that were set before it was compared with measurements. Only its levels passed. The figures are HSE06's, mostly for Si, Ge and GaN, and no gate oxide or silicon nitride was checked.", "levels": "Passed in HSE06 and DD-r²SCAN, and missed in the other two. 55 of 57 were found, and missed by 0.13 eV on average (10% of the gap), and by up to 0.67. DD-r²SCAN's missed by 0.13, HISS's by 0.18 and r²SCAN's by 0.28. Differences within a host missed by 0.14 eV, which is 90% of their mean size, though those over 0.2 eV had the right sign in 93% of pairs. The only three in oxides (Ga₂O₃ and ZnO) were all about 0.4 eV too shallow (34 to 71% of their depth). HSE06's gaps of GaN and AlN are 8% too narrow, and the other hybrids' 5 to 16% too wide. Oxides' gaps may be further off.", "relaxation_energies": "Missed. 20 were too large by 0.17 eV on average (53% of the measured mean), as an offset and not a factor, and the other hybrids' were larger still. In GaN about 0.07 eV of that comes from how the measured ones are defined. Changes within a host were good to 28%, and those over 0.1 eV had the right sign in 96% of pairs. Ten phonon energies were 37% too low, largely as they leave out the ions beyond the cell.", "light": "Missed. All 16 energies were too low, by 0.45 eV on average (17%; DD-r²SCAN's missed by 12% and HISS's by 11%) and by up to 1.3 in ZnO, though changes over 0.2 eV within a host all had the right sign. Ten widths in GaN were within 11% on average, but their order was unreliable.", "cross_sections": "Missed badly. 30 of 44 got a value. The 16 that release under three times their relaxation energy were off by a median factor of 10, and by up to 10⁵. The other 14 were off by a median factor of about 6,000, and by up to 10¹⁰ or more, nearly all too low, as were all 7 at attractive centres.", "barriers": "Missed. The cross-sections' own had a value for only 11, which missed by 0.02 eV on average, or as much as their size. Of the 16 classical barriers on the curves, 8 were under 0.1 eV, and the rest were 0.12 to 2.3 eV. So a high barrier or a small cross-section here doesn't show that the real capture is slow."}, "known_error": "A random sample, of 69 levels of 25 defects, was repeated in HSE06 in a cell about twice as large, at one k-point. In gaps over 2 eV the levels moved by 0.3% of the gap on average, the relaxation energies by 1.5% of their mean and the barriers by 5% of theirs. In narrower gaps those were 1.3%, 7% and 27%, the last mostly in a few cases. Cross-sections typically moved under twofold, but at worst by over 10⁵ (in Ge). By the later, fuller set of those repeats, about one in nine distances between the minima, and one in seven Huang–Rhys factors, moved by 10% or more. Searching 26 crossings in all coordinates changed their barriers by about 20% of their mean, and lowered 5 by over 0.1 eV. In a small cell, VASP's HSE06 repeated 172 sums of the two relaxation energies to 0.3% of their mean in the wider gaps, and to 0.5% in the narrower. In one more it ended in another electronic state, and was 55% higher. A barrier that rests on an extended curve is rough. Searching 61 defects again, with three times the random moves, found a lower state at 7 of their 183 stable charges (4%).", "definitions": "Q is the mass-weighted distance along the straight line from the higher charge's minimum (x = 0) to the lower's (x = 1). A charge's relaxation energy is its energy at the other's structure above its own minimum. Its phonon energy is from the cell's curvature along Q about that minimum, and its Huang–Rhys factor counts the phonons in its relaxation. A barrier on the curves is the least classical energy at which the two states meet, with the carrier at its band's edge. Tunnelling or a crossing off the line can make a real activation energy far lower, and a repulsive centre's field adds to it. Marcus's is (released − λ)²/4λ, for the mean relaxation energy λ, where the two are within twofold. A capture is inverted if it releases more than the final charge's relaxation energy. Light's energies are vertical ones, between the level and that band's edge. They're given where they lie in the gap and both charges keep the carrier on the defect, and don't show that it glows. A width is at half height, for a Gaussian. It takes one vibration along the line for all those in the cell, and so is narrower than they would give wherever soft and stiff ones both take part. A cross-section is for direct capture by many phonons alone, into one final structure, and is the coefficient over √(3kT/m), with the density-of-states mass. It leaves out capture through excited or hydrogen-like states, other vibrations, Auger capture and light, so a real one can be far larger. The carrier is taken to be in its band, though many oxides trap holes by themselves. A host's atom between the sites, with an empty site beside it, has sometimes just swung aside by about 1 Å, with its bonds whole. A small v is a vacancy.", "notes_with_values_in_HSE06_unless_they_name_another_method": ["Some of these results are doubtful; see the notes after them."], "band_gap_eV": {"HSE06": 3.21, "DD-r²SCAN": 3.69, "HISS": 4.06, "r²SCAN": 2.36}, "level_above_valence_band_eV": {"HSE06": 1.71, "DD-r²SCAN": 1.91, "HISS": 2.03, "r²SCAN": 1.22}, "distance_between_the_minima_u½Å": {"HSE06": 1.81, "DD-r²SCAN": 1.87, "HISS": 1.97, "r²SCAN": 1.55}, "longest_move_of_an_atom_Å": {"HSE06": 0.19, "DD-r²SCAN": 0.19, "HISS": 0.22, "r²SCAN": 0.12}, "part_of_each_relaxation_energy_from_ions_beyond_the_cell_eV": 0.14, "states": [{"charge": 0, "net_spin_μB": 1, "structure_in_HSE06": "One As lies on a 4-fold site of N, with 4 Ga at 2.26 to 2.27 Å. One H lies between the sites, with 3 Ga at 1.79 to 2.09 Å and 2 N at 2.08 to 2.09 Å. Those two atoms are 4.05 Å apart.", "relaxation_energy_eV": {"HSE06": 0.53, "DD-r²SCAN": 0.55, "HISS": 0.66, "r²SCAN": 0.42}, "phonon_energy_meV": {"HSE06": 34, "DD-r²SCAN": 34, "HISS": 37, "r²SCAN": 32}, "Huang_Rhys_factor": {"HSE06": 13.0, "DD-r²SCAN": 14.0, "HISS": 16.0, "r²SCAN": 10.0}}, {"charge": -1, "net_spin_μB": 0, "structure_in_HSE06": "One As lies on a 4-fold site of N, with 4 Ga at 2.26 to 2.31 Å. One H lies between the sites, with 3 Ga at 1.62 to 1.92 Å. Those two atoms are 3.92 Å apart.", "relaxation_energy_eV": {"HSE06": 0.88, "DD-r²SCAN": 0.94, "HISS": 1.1, "r²SCAN": 0.62}, "phonon_energy_meV": {"HSE06": 45, "DD-r²SCAN": 45, "HISS": 47, "r²SCAN": 42}, "Huang_Rhys_factor": {"HSE06": 18.0, "DD-r²SCAN": 19.0, "HISS": 22.0, "r²SCAN": 13.0}}], "electron_capture": {"reaction": "As_N–H_i(0) + e⁻ → As_N–H_i(-1)", "centre": "neutral", "energy_released_eV": {"HSE06": 1.51, "DD-r²SCAN": 1.78, "HISS": 2.03, "r²SCAN": 1.14}, "barrier_on_the_curves_eV": {"HSE06": 0.08, "r²SCAN": 0.07}, "Marcus's_barrier_eV": {"HSE06": 0.23, "DD-r²SCAN": 0.36, "HISS": 0.38, "r²SCAN": 0.19}, "emitted_light_eV": {"HSE06": 0.63, "DD-r²SCAN": 0.84, "HISS": 0.94, "r²SCAN": 0.52}, "its_width_at_0_K_eV": {"DD-r²SCAN": 0.54, "HISS": 0.58}, "absorbed_light_that_frees_the_carrier_eV": {"HSE06": 2.04, "DD-r²SCAN": 2.33, "HISS": 2.69, "r²SCAN": 1.56}, "direct_multiphonon_cross_section_at_300_K_cm²": {"HSE06": 2.7e-15, "DD-r²SCAN": 6.9e-16, "HISS": 4.7e-16, "r²SCAN": 3.2e-15}, "its_range_among_the_hybrids_in_decades": 0.8, "in_HSE06": {"coupling_eV_per_u½Å": 0.079, "coupling_taken_at": "As_N–H_i(-1)", "Sommerfeld_factor_at_300_K": 1.0, "coefficient_at_300_K_cm³_per_s": 7.1e-08, "cross_section_cm²": {"150 K": 1.9e-15, "450 K": 3.6e-15}, "its_activation_energy_near_300_K_eV": 0.02}}, "hole_capture": {"reaction": "As_N–H_i(-1) + h⁺ → As_N–H_i(0)", "centre": "attractive", "energy_released_eV": {"HSE06": 1.71, "DD-r²SCAN": 1.91, "HISS": 2.03, "r²SCAN": 1.22}, "barrier_on_the_curves_eV": {"HSE06": "not found, as the level stops moving", "DD-r²SCAN": "not found, as the level stops moving", "HISS": "not found, as the level stops moving"}, "Marcus's_barrier_eV": {"HSE06": 0.35, "DD-r²SCAN": 0.46, "HISS": 0.38, "r²SCAN": 0.24}, "emitted_light_eV": {"HSE06": 1.17, "DD-r²SCAN": 1.36, "HISS": 1.37, "r²SCAN": 0.81}, "its_width_at_0_K_eV": {"HSE06": 0.34, "DD-r²SCAN": 0.34, "HISS": 0.35, "r²SCAN": 0.33}, "absorbed_light_that_frees_the_carrier_eV": {"HSE06": 2.58, "DD-r²SCAN": 2.85, "HISS": 3.12, "r²SCAN": 1.85}, "doubts_on_the_cross_section": "An attractive centre often captures much faster through its hydrogen-like states.", "direct_multiphonon_cross_section_at_300_K_cm²": {"r²SCAN": 1.4e-17}, "in_HSE06": {"coupling_eV_per_u½Å": 0.03, "coupling_taken_at": "As_N–H_i(0)", "Sommerfeld_factor_at_300_K": 12.0}}, "agreement_between_methods": {"the_level_lies": {"in the gap's upper half": "HSE06, DD-r²SCAN and r²SCAN", "in the gap's lower half": "HISS"}, "the_electron's_capture_is": {"inverted": "HSE06, DD-r²SCAN, HISS and r²SCAN"}, "the_hole's_capture_is": {"inverted": "HSE06, DD-r²SCAN, HISS and r²SCAN"}, "range_of_λ_among_the_hybrids_as_percent_of_its_mean": 22}, "atoms_in_HSE06": {"orbital_that_takes_the_carrier": "By Löwdin's projections at x = 0.5 and one k-point, which can make like atoms differ, it has 31% on H1 (mostly s), 9% on N3 (mostly p), 8% on N5 (mostly p), 8% on N6 (mostly p) and 7% on As1 (mostly p), and 6% on the half of the atoms that is furthest from the defect.", "bonds_and_near_distances_that_change_most_Å_from_0_to_-1": ["Ga1–H1 1.794 → 1.616", "Ga2–N7 1.930 → 1.978", "Ga3–N8 1.929 → 1.976", "Ga1–As1 2.267 → 2.306", "Ga1–N5 1.955 → 1.993", "Ga1–N6 1.955 → 1.991"], "columns": "atom | place at x = 0, in Å from the defect's middle | move to x = 1, in Å | moments at x = 0 and 1, in μB | Bader charges likewise", "nearest_atoms": ["As1 | -1.61 -0.93 -0.80 | 0.06 0.04 0.03 | 0.02 0.00 | -1.03 -1.04", "H1 | 1.61 0.93 0.80 | 0.01 0.01 -0.19 | 0.29 0.00 | -0.15 -0.56", "Ga1 | 0.24 0.13 -0.03 | 0.09 0.05 0.04 | 0.07 0.00 | 1.46 1.51", "Ga2 | 3.20 -0.03 -0.16 | -0.06 0.03 0.03 | 0.03 0.00 | 1.69 1.70", "N1 | 3.15 -0.04 1.82 | 0.03 -0.02 0.03 | 0.07 0.00 | -1.66 -1.67", "Ga3 | 1.57 2.78 -0.16 | 0.00 -0.07 0.03 | 0.03 0.00 | 1.69 1.70", "N2 | 1.54 2.75 1.82 | 0.00 0.04 0.03 | 0.07 0.00 | -1.66 -1.67", "N3 | -0.04 -0.02 1.92 | -0.03 -0.01 0.04 | 0.09 0.00 | -1.65 -1.68", "Ga4 | -1.65 -3.06 -0.05 | 0.00 0.03 -0.01 | 0.00 0.00 | 1.49 1.48", "Ga5 | -3.48 0.10 -0.04 | 0.02 -0.01 -0.01 | 0.00 0.00 | 1.49 1.48", "Ga6 | -1.64 -0.94 -3.07 | 0.01 0.00 0.03 | 0.00 0.00 | 1.51 1.50", "N4 | 3.16 1.83 -0.80 | 0.04 0.02 -0.04 | 0.04 0.00 | -1.68 -1.68", "Ga7 | 3.14 1.81 2.46 | -0.02 -0.01 -0.02 | 0.01 0.00 | 1.69 1.69", "N5 | 1.65 -0.97 -0.81 | 0.01 -0.05 -0.04 | 0.06 0.00 | -1.66 -1.69", "N6 | -0.02 1.91 -0.81 | -0.04 0.04 -0.04 | 0.06 0.00 | -1.66 -1.69", "N7 | 4.76 -0.95 -0.79 | -0.02 0.01 0.01 | 0.00 0.00 | -1.69 -1.69", "N8 | 1.55 4.60 -0.79 | 0.00 -0.03 0.01 | 0.00 0.00 | -1.69 -1.69"]}, "curves_in_HSE06": {"columns": "x | Q in u½Å | the cell's energy in eV above its own minimum, of As_N–H_i(0) | of As_N–H_i(-1). Brackets mark a point that the curve leaves out, as one charge's electrons are changing their state there or before it, and a dash one that wasn't obtained.", "points": ["-2.30 | -4.17 | 2.575 | –", "-1.68 | -3.04 | 1.393 | (3.964)", "-1.11 | -2.01 | 0.606 | (2.794)", "-0.57 | -1.02 | 0.154 | 1.689", "0.00 | 0.00 | 0.000 | 0.736", "0.25 | 0.45 | 0.027 | 0.424", "0.50 | 0.90 | 0.106 | 0.192", "0.75 | 1.36 | 0.227 | 0.049", "1.00 | 1.81 | 0.387 | 0.000", "1.42 | 2.58 | 0.762 | 0.147", "1.85 | 3.35 | 1.340 | 0.607", "2.29 | 4.14 | (2.202) | 1.404", "2.75 | 4.97 | (3.441) | 2.599"]}, "host_crystal": {"primitive_cell_Å": ["3.1839 0.0000 0.0000", "-1.5920 2.7574 0.0000", "0.0000 0.0000 5.1846"], "supercell_matrix": [[3, -1, 1], [-2, -3, 2], [1, -2, -2]], "nearest_image_Å": 12.6, "means_over_directions_in_r²SCAN": {"optical_permittivity": 5.43, "static_permittivity": 9.95, "mean_longitudinal_optical_phonon_meV": 91}, "masses_of_one_band_and_valley_in_HSE06": {"electron": {"density_of_states": 0.2, "harmonic_mean": 0.2}, "hole": {"density_of_states": 1.4, "harmonic_mean": 0.51}}}, "notes_on_the_results": {"notes_with_values_in_HSE06_unless_they_name_another_method": ["This As_N–H_i(0) lies 0.32 eV above the lowest that was found at that charge, and so is metastable. The level between the two charges' lowest states is at 2.02 eV from the valence band's edge.", "As_N–H_i(0) is never the lowest charge (a negative U), by at least 0.65 eV: +1 and -1 are equal at 2.67 eV from the valence band's edge.", "In HSE06, DD-r²SCAN and HISS the level stops moving along the line before it reaches the valence band. An excited state, which an extended curve may follow, or other motions could still take it there, so this doesn't show that holes are captured slowly.", "In DD-r²SCAN and HISS the carrier moves to other atoms on the way to the valence band, and the curves follow it. Its first orbital might still reach the band."]}, "run_times": ["HSE06 relaxation and search for lower electronic states in our DFT code, 4 runs (157 atoms): 22 to 26 s each on one H100.", "HSE06 in our DFT code: both charges' relaxations, the points of both curves, and the searches for lower electronic states (157 atoms): 171 s on one H100.", "HSE06 relaxation of the perfect supercell, and band edges in the primitive cell, in our DFT code (156 atoms): 19 s on one H200.", "HSE06 electron–phonon couplings with the band edges in our DFT code (157 atoms): 130 s on one H100.", "DD-r²SCAN in our DFT code: both charges' relaxations, the points of both curves, and the searches for lower electronic states (157 atoms): 205 s on one H100.", "DD-r²SCAN relaxation of the perfect supercell, and band edges in the primitive cell, in our DFT code (156 atoms): 17 s on one H200.", "HISS in our DFT code: both charges' relaxations, the points of both curves, and the searches for lower electronic states (157 atoms): 225 s on one H100.", "HISS relaxation of the perfect supercell, and band edges in the primitive cell, in our DFT code (156 atoms): 28 s on one H200.", "r²SCAN in our DFT code: both charges' relaxations, the points of both curves, and the searches for lower electronic states (157 atoms): 1,388 s on 32 vCPUs (AMD EPYC 9755).", "r²SCAN relaxation of the perfect supercell, and band edges in the primitive cell, in our DFT code (156 atoms): 12 s on one H200."]}